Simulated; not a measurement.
{"material": "amorphous Si₈₉N₁₁ at 2.247 g/cm³", "nominal_atomic_percent": {"N": 11.0, "Si": 89.0}, "how_its_cells_were_made": "Learned potentials (NEPs) cooled 6 melts of about 100 atoms (starting temperature 2500 to 3100 K) at 4.4 to 21 K/ps, at the stated density. Of several coolings of each, the amorphous one of lowest energy was annealed by the learned potential PET-MAD. The amorphous ones were 4 from NEP89 and 2 from the NEP fitted to PBEsol. VASP, in r²SCAN+rVV10 without spin, then relaxed each glass's atoms at 0 K. Springs hindered gas molecules from forming while it was hot. The density is an input. So fast a quench leaves far more dangling bonds than a real film has, and the composition may really crystallise or unmix.", "cells": 6, "density": {"method": "It's an input.", "g_per_cm3": 2.25}, "pressure": {"method": "The static pressure at that density, in r²SCAN+rVV10 by our DFT code.", "known_error": "It was within 1.5 GPa of VASP's in 19 films. It depends on the quench, and isn't a prediction of a deposited film's stress.", "gpa": -2.8}, "thermal_conductivity": {"method": "Calculated by the harmonic theory of Allen and Feldman, in r²SCAN+rVV10 without spin, by our plane-wave PAW DFT code. That relaxed each cell's atoms again at its volume, to 0.003 eV/Å, and found its force constants by perturbation theory, at 500 eV and the k-point (¼, ¼, ¼). They were interpolated to 4×4×4 wavevectors. The long-ranged forces of the Born charges are left out in every cell, where the filled and empty levels at that k-point, which may be a defect's, lie within 0.5 eV, and the levels there are smeared by 0.05 eV. A mode's diffusivity sums its couplings to the others by the heat flux, and we gave that sum's delta function a Gaussian's standard deviation of 1.1 to 1.2 meV, which is four spacings of the lower half of the modes. The modes have Bose–Einstein statistics, and the structure is frozen at every temperature. Anharmonicity, the long free paths of sound waves, any electrons' heat and a film's interfaces are left out.", "known_error": "It failed its check, and can read far too low. For 17 films of silicon nitride, silicon and carbon at room temperature, it gave a median 0.7 of the measured value, and 0.4 to 1.0 for eight in ten. It told them apart no better than one constant does. Hydrogenated silicon came out at a third of the measured value, and a bulk diamond-like carbon at under a tenth. Three carbon films read 0.8 to 1.5 at room temperature, and 0.4 to 0.9 at 100 K.", "numerical_tests": "In tests on ten networks' cells, more k-points moved the value at 300 K by 1% or less, and the Born charges' forces by up to 3%. Twice the atoms raised silicon's by 11%. VASP's force constants, with our own sum, agreed within about 1% in one cell.", "cautions": ["Some of these results are doubtful; see the notes after them."], "at_300_k_w_per_m_k": 0.733, "its_standard_error_over_the_cells": 0.01, "by_cell_at_300_k_w_per_m_k": {"1": 0.734, "2": 0.686, "3": 0.767, "4": 0.713, "5": 0.743, "6": 0.756}, "thermal_diffusivity_at_300_k_mm2_per_s": 0.445, "by_temperature_w_per_m_k": {"100 K": 0.439, "150 K": 0.58, "200 K": 0.658, "250 K": 0.705, "300 K": 0.733, "400 K": 0.765, "500 K": 0.781, "600 K": 0.789}, "notes_on_the_results": {"cautions": ["In cells 3, 4, 5 and 6, halving or doubling the Gaussian changes the value at 300 K by 10 to 13%.", "In every cell, halving or doubling the Gaussian changes the value at 100 K by 15 to 21%."]}}, "minimum_thermal_conductivity": {"method": "Cahill and Pohl's formula, for comparison, with the speeds of sound from Voigt's averages of VASP's r²SCAN+rVV10 elastic constants. For those a learned potential proposed how the ions follow a strain.", "known_error": "For 17 films, the value at 300 K was a median 0.75 of the measured one, and 0.55 to 1.5 for eight in ten. It told them apart no better than one constant does.", "longitudinal_and_transverse_speeds_km_per_s": [7.68, 4.6], "at_300_k_w_per_m_k": 1.1, "at_high_temperature_w_per_m_k": 1.3}, "thermodynamics": {"method": "Our harmonic sums over the same r²SCAN+rVV10 modes of our DFT code, at constant volume.", "known_error": "They weren't checked against measurements. They leave out anharmonicity, expansion, the glass transition and the configurational entropy.", "heat_capacity_j_per_g_k": {"100 K": 0.287, "150 K": 0.458, "200 K": 0.584, "250 K": 0.672, "300 K": 0.733, "400 K": 0.808, "500 K": 0.85, "600 K": 0.875}, "vibrational_entropy_at_300_k_j_per_k_and_mole_of_atoms": 19.3, "zero_point_energy_mev_per_atom": 64.9}, "vibrations": {"method": "Our sums over the same harmonic r²SCAN+rVV10 modes and Allen–Feldman diffusivities of our DFT code, with the cells pooled. A participation ratio is 1 where all atoms share a mode's energy equally.", "known_error": "They weren't checked against measurements. In four cells of various glasses, VASP's wavenumbers agreed within about 5 cm⁻¹ (root mean square). So small a cell describes the lowest band poorly, and overstates a localised mode's participation ratio.", "columns": ["per cent of the modes", "their mean diffusivity in mm²/s", "per cent of the conductivity at 300 K", "their mean participation ratio at Γ"], "by_wavenumber_per_cm": {"0 to 100": [3.6, 1.889, 19.3, 0.45], "100 to 200": [24.7, 0.604, 41.1, 0.53], "200 to 300": [14.5, 0.554, 20.5, 0.49], "300 to 400": [19.5, 0.301, 13.5, 0.45], "400 to 500": [23.4, 0.11, 5.2, 0.31], "500 to 600": [6.6, 0.029, 0.3, 0.11], "600 to 700": [0.8, 0.006, 0.0, 0.05], "700 to 800": [2.3, 0.01, 0.0, 0.04], "800 to 900": [3.1, 0.013, 0.0, 0.05], "900 to 1000": [1.4, 0.006, 0.0, 0.03], "1000 to 1100": [0.1, 0.0, 0.0, 0.02]}}, "run_times": ["r²SCAN+rVV10 relaxation, perturbation theory and Allen–Feldman sums in our DFT code, 6 runs (97 to 104 atoms): 602 to 1,691 s each on 16 vCPUs (AMD EPYC)."]}